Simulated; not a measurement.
{"formula": "NdFe4Sb12", "space_group": "Im-3", "property": "surface energy and work function", "of": {"face": "(1 1 0)", "terminations": ["half a plane of Sb, with Fe2Sb2 at 1.07 Å beneath it as cut", "half a plane of Sb, with Sb at 1.04 Å beneath it as cut"]}, "method": {"name": "r²SCAN on a slab", "program": "our DFT code", "known_error": "In our r²SCAN tests on four faces of Fe and Ni, work functions were 0.25 to 1.0 eV too low, and Fe's mean surface energy matched measurement; other magnets' are untested."}, "notes": ["The slab was started in the crystal's magnetic order, and no other was tried at the face.", "The surface stress is rough: in our test on one face of a metal, it went from 0.8 to 1.9 N/m with the mesh and the thickness.", "The moments are sizes, for each element's outermost atoms, however deep those lie. Each is within a sphere whose radius is about 0.4 of its atom's shortest bond, so a change in that bond at the face changes the value by that alone.", "The cut leaves half of one plane on each side, and a face that ends in a whole plane can have very different values.", "The slab's two sides differ, so its energy and stress are their means, and any pair of numbers is in the order of the terminations.", "The slab is bare and stoichiometric. A learned potential (PET-OMat) chose its cut and starting positions, from which r²SCAN relaxed it, with its middle held. A reconstruction may have been missed, and no other thickness was tried.", "The values leave out spin–orbit coupling.", "The remaining notes are on the crystal's structure and ground state.", "Nd is calculated as trivalent, with its 4f electrons held in the core, so their moment and levels are left out. Its PAW file is pslibrary's, regenerated with an added f projector that was set by agreement with VASP.", "r²SCAN puts the magnetic metals Cr, Fe and Co too low in energy beside many of their compounds, so one that has been made can seem unstable, most of all where that element is among its competing phases.", "r²SCAN can give a metal moments that are too large, or that the real one lacks, and can choose the wrong order."], "caution": "Some of these results are doubtful; see the notes after them.", "values": {"mean_surface_energy_J_per_m2": 0.81, "work_function_eV": [4.59, 4.69], "mean_tensile_surface_stress_averaged_over_directions_N_per_m": 0.1, "outer_atoms_move_out_from_slab_middle_A": [{"Sb": 0.05}, {"Sb": -0.1}], "moment_within_spheres_of_topmost_atoms_μB": [{"Fe": {"least": 2.4, "greatest": 2.78}}, {"Fe": {"least": 2.26, "greatest": 2.63}}], "their_moment_within_spheres_in_the_crystal_μB": [{"Fe": 1.24}, {"Fe": 1.24}]}, "structure": {"cell": {"a": 9.175}, "sites": [["Nd", "2a", 0, 0, 0], ["Fe", "8c", 0.25, 0.25, 0.25], ["Sb", "24g", 0, 0.1606, 0.3354]], "relaxed_in": "r²SCAN", "starting_structure": "a calculated one from the Materials Project", "slab": {"atoms": 68, "thickness_A": 13.0, "surface_cell": {"a": 9.17, "b": 12.98, "gamma": 90.0}}}, "ground_state": {"method": "r²SCAN", "program": "our DFT code", "energy_above_hull_meV_per_atom": 63, "magnetic_order_without_4f_moments": "antiferromagnetic"}, "notes_on_the_results": {"notes": ["Those differ slightly, which adds to the error of any difference between the runs, and can by itself fail a check.", "The cut breaks 6.7 Fe–Sb (2.56 Å), 5.0 Sb–Sb (2.95 to 3.02 Å) and 3.4 Nd–Sb (3.41 Å) bonds per nm², for the two new faces together.", "Another cut of this face gives 0.8 J/m², as the mean of its two sides."]}, "run_times": {"this_property": ["The learned potential PET-OMat, first guess at the structure, which DFT may not use (34 atoms): 7 s on 4 vCPUs (AMD EPYC).", "The learned potential PET-OMat, screening and relaxations of candidate slabs, 3 runs (at most 96 atoms): from 1.7 min (1 face) to 2.6 min (3 faces) on 16 vCPUs (AMD EPYC), summing to 6.7 min.", "Our DFT code, r²SCAN relaxation in a fixed cell, 6 runs (68 atoms, spin-polarised, cell with vacuum): from 6.5 min (12 k-points, 7 steps) to 38 min (9 k-points, 23 steps) on 16 vCPUs, summing to 1.7 h.", "Our DFT code, r²SCAN single point, 8 runs (spin-polarised): from 4.1 min (34 atoms, 288 k-points) to 24 min (68 atoms, 30 k-points, cell with vacuum) on 16 vCPUs (AMD EPYC), summing to 89 min.", "Our DFT code, r²SCAN single point (68 atoms, 25 k-points, spin-polarised, cell with vacuum): 32 min on 32 vCPUs (Intel Xeon).", "Together these used 70 vCPU-hours.", "These runs were for 6 cuts of its faces together."]}}